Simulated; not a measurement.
{"formula": "Rb2BeHfSe4", "space_group": "Fddd", "property": "refractive index and optical absorption", "method": {"name": "r²SCAN+rVV10 by independent particles, moved to HSE06's gap, without excitons, local fields, phonons or spin–orbit coupling", "program": "dft", "known_error": "In our tests on 54 crystals with direct gaps over 1.2 eV, it missed the refractive index measured below the gap by 3% on average, while Abbe numbers were about a quarter too high, and absorption near the edge was often only half the measured."}, "notes": ["The onsets share the error of HSE06's gap. In our tests on 150 semiconductors to which it gave 1 to 4 eV, HSE06 missed the measured gap by 0.3 eV on average, and was up to about 1 eV too narrow in ionic ones.", "The remaining notes are on the crystal's structure and ground state.", "The gap in r²SCAN+rVV10 is typically 20 to 30% too narrow, by our tests."], "values": {"refractive_index_at_long_wavelengths": 2.1, "electronic_permittivity": 4.4, "refractive_index_at_589_nm": 2.2, "refractive_index_at_589_nm_by_polarisation": {"along a": 2.31, "along b": 2.15, "along c": 2.12}, "birefringence_at_long_wavelengths": 0.154, "birefringence_at_589_nm": 0.192, "abbe_number": 15, "onset_of_direct_absorption_at_1_per_μm_eV": 3.69, "onset_above_band_gap_eV": 0.39, "onset_of_direct_absorption_at_10_per_μm_eV": 3.92, "direct_absorption_at_589_nm_per_μm": 0, "efficiency_of_an_ideal_solar_cell_0.5_μm_thick_by_direct_absorption_percent": 0.9}, "structure": {"origin_choice": 2, "cell": {"a": 5.822, "b": 13.837, "c": 24.781}, "sites": [["Rb", "16g", 0.125, 0.125, 0.447], ["Be", "8a", 0.125, 0.125, 0.125], ["Hf", "8b", 0.125, 0.125, 0.625], ["Se", "32h", 0.1005, 0.2775, 0.3214]], "relaxed_in": "r²SCAN+rVV10", "starting_structure": "a calculated one from the Alexandria database"}, "ground_state": {"method": "r²SCAN+rVV10", "program": "dft", "energy_above_hull_meV_per_atom": 64, "magnetic_order": "none"}, "notes_on_the_results": {"notes": ["Every transition is moved up by 0.48 eV, which makes the least direct gap 3.31 eV, as in HSE06. That is also its band gap.", "The transition across r²SCAN+rVV10's least direct gap, at Γ, is weak: its Kane energy 2|p|²/m is 0.08 eV, as a mean over polarisations (0.24 along a, 0.00 along b and 0.00 along c). That is summed over the 2 transitions within about 0.03 eV of the lowest. The first transition at that point whose mean Kane energy is 1 eV or more lies 0.48 eV higher.", "Direct absorption that is under 1 per μm, but can still matter in a thick piece, begins at the least direct gap of 3.31 eV.", "Some polarisation reaches 1 per μm at 3.60 eV, and at 3.98 eV all of them do, a spread of 0.37 eV. By axis, it is first reached at 3.60 eV along a, 3.75 eV along b and 3.98 eV along c.", "Up to 10 eV, the mean ε₂, smoothed by 0.1 eV, has peaks of 6.2 at 4.9 eV, 6.6 at 6.2 eV and 4.9 at 7.9 eV."]}, "run_times": {"this_property": ["HSE06 single point with band energies (16 atoms, 24 k-points, bands at 2 k-points): 48 s on 16 vCPUs (Intel Xeon).", "r²SCAN+rVV10 single point with independent-particle optics (16 atoms, 40 k-points, 207 bands, k·p interpolation between the k-points): 3.4 min on 4 vCPUs (Intel Xeon).", "r²SCAN+rVV10 single point with independent-particle optics (16 atoms, 40 k-points, 1 k-point for the optics, 46 empty bands): 1.9 min on 4 vCPUs (Intel Xeon).", "Together these used 34 vCPU-minutes."]}}